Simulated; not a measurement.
{"material": "WSi₂N₄ on GaTe", "family": "stacked monolayers of unlike semiconductors", "design": {"first": "GaTe", "second": "WSi2N4"}, "what": "The band offsets of one monolayer on another. The barrier for an electron is the second sheet's conduction edge less the first's, and for a hole the first's valence edge less the second's. Where a sheet's two faces are of different elements, the one named last faces the other sheet. A polar sheet's free structure may be given either way up. No sheet's stability was tested. Structures are Cartesian, in Å.", "method": "Each free sheet is relaxed in r²SCAN+rVV10 within its structure type, after a rough relaxation in PBEsol. Its band edges against the vacuum are HSE06's, with r²SCAN's shift by spin–orbit coupling. A slightly strained common cell, relaxed in r²SCAN+rVV10, adds the dipole that joining makes. It stands for a twisted or incommensurate stack, on which the spacing and binding depend. The sheets' mixing of states and screening of each other are left out, as are excitons, and an alloy is one ordered cell. All is in VASP, without spin polarisation.", "check_against_measurements": {"summary": "No barrier for electrons was scored against a measurement in this family. Five between dichalcogenides of Mo, W or Pt were missed by 0.07 eV on average (Baranowski 2017, Li 2021, Catanzaro 2023, Zhao 2024, Zhang 2025). The one that was found for another sheet, from MoS₂ into BN, is converted from two measurements for holes that disagree (Xing 2020, Huberich 2026), and the calculation is 1.3 eV under their mean. The barrier for holes failed its check, mostly through doubtful measurements that it missed by up to 2.8 eV, as from WSe₂ into SnS₂ (Zribi 2019). It was 0.4 to 0.5 eV too small into BN from three dichalcogenides (Ulstrup 2019, Sushko 2020, Magorrian 2022), and 0.4 too large from MoSe₂ into PbI₂ (Xiao 2020). From WS₂ into GaS it is 0.97 eV, against 0.58 for stoichiometric GaS and 0.92 for a sulphur-poor film (Lu 2021). The least change below is a guess from those misses. No binding energy was checked.", "properties": {"barrier for electrons": {"bar": "unchecked", "least_change_taken_as_resolved": "0.6 eV"}}, "failed": {"barrier for holes": "an error in a change of 1.12 eV, against a bar of 0.35 and 1.07 for predicting no change, mostly through three doubtful measurements among nine"}}, "caution": "Some of these results are doubtful; see the notes after them.", "first": {"name": "GaTe", "formula": "GaTe", "structure_type": "like GaSe, with pairs of bonded cations", "edges_against_the_facing_vacuum_eV": {"r2SCAN": {"valence": -5.518, "conduction": -3.681}, "HSE06": {"valence": -5.756, "conduction": -3.521}, "HSE06_with_spin_orbit_shift": {"valence": -5.625, "conduction": -3.519}}, "edges_in_this_cell's_zone": ["0.13 Å⁻¹ from Γ", "M"], "gap_eV": 2.105, "least_direct_gap_eV": 2.52, "vacuum_rise_from_far_to_facing_side_eV": -0.0, "before_relaxing": {"symbols": ["Te", "Ga", "Ga", "Te"], "cell": [[4.004, 0.0, 0.0], [-2.002, 3.467566, 0.0], [0.0, 0.0, 18.819911]], "positions": [[0.0, 2.31171, 7.0], [0.0, 0.0, 8.189956], [0.0, 0.0, 10.629956], [0.0, 2.31171, 11.819911]]}, "relaxed": {"symbols": ["Te", "Ga", "Ga", "Te"], "cell": [[4.06497, 0.0, 0.0], [-2.032485, 3.520367, 0.0], [0.0, 0.0, 18.949462]], "positions": [[-0.0, 2.346911, 7.0], [-0.0, 0.0, 8.26209], [-0.0, 0.0, 10.687373], [-0.0, 2.346911, 11.949462]]}}, "second": {"name": "WSi2N4", "formula": "WSi2N4", "structure_type": "seven planes, like MoSi₂N₄", "edges_against_the_facing_vacuum_eV": {"r2SCAN": {"valence": -5.199, "conduction": -2.913}, "HSE06": {"valence": -5.583, "conduction": -2.824}, "HSE06_with_spin_orbit_shift": {"valence": -5.598, "conduction": -2.868}}, "edges_in_this_cell's_zone": ["Γ", "K"], "gap_eV": 2.73, "least_direct_gap_eV": 2.76, "vacuum_rise_from_far_to_facing_side_eV": 0.0, "before_relaxing": {"symbols": ["N", "Si", "N", "W", "N", "Si", "N"], "cell": [[2.9484, 0.0, 0.0], [-1.4742, 2.553389, 0.0], [0.0, 0.0, 21.318539]], "positions": [[1.4742, 0.85113, 7.0], [0.0, 1.70226, 7.643982], [0.0, 1.70226, 9.463982], [0.0, 0.0, 10.659269], [0.0, 1.70226, 11.854557], [0.0, 1.70226, 13.674557], [1.4742, 0.85113, 14.318539]]}, "relaxed": {"symbols": ["N", "Si", "N", "W", "N", "Si", "N"], "cell": [[2.895136, 0.0, 0.0], [-1.447568, 2.507261, 0.0], [0.0, 0.0, 20.969224]], "positions": [[1.447568, 0.835754, 7.0], [0.0, 1.671507, 7.492922], [0.0, 1.671507, 9.227917], [0.0, -0.0, 10.484612], [0.0, 1.671507, 11.741307], [0.0, 1.671507, 13.476302], [1.447568, 0.835754, 13.969224]]}}, "alignment": "type I, with both carriers lowest in GaTe", "barriers_from_first_into_second_eV": {"electron": 0.54, "hole": 0.085}, "stack": {"principal_strains": [[-0.0146, -0.0146], [0.0153, 0.0153]], "spacing_A": 3.638, "rigid_binding_meV_per_A2": 15.88, "rise_of_second_sheet_by_the_dipole_eV": -0.111, "before_relaxing": {"symbols": ["Te", "Ga", "Ga", "Te", "Te", "Ga", "Ga", "Te", "Te", "Ga", "Ga", "Te", "Te", "Ga", "Ga", "Te", "Te", "Ga", "Ga", "Te", "Te", "Ga", "Ga", "Te", "Te", "Ga", "Ga", "Te", "N", "Si", "N", "W", "N", "Si", "N", "N", "Si", "N", "W", "N", "Si", "N", "N", "Si", "N", "W", "N", "Si", "N", "N", "Si", "N", "W", "N", "Si", "N", "N", "Si", "N", "W", "N", "Si", "N", "N", "Si", "N", "W", "N", "Si", "N", "N", "Si", "N", "W", "N", "Si", "N", "N", "Si", "N", "W", "N", "Si", "N", "N", "Si", "N", "W", "N", "Si", "N", "N", "Si", "N", "W", "N", "Si", "N", "N", "Si", "N", "W", "N", "Si", "N", "N", "Si", "N", "W", "N", "Si", "N", "N", "Si", "N", "W", "N", "Si", "N"], "cell": [[10.59791, 0.0, 0.0], [-5.298956, 9.17806, 0.0], [0.0, 0.0, 29.203686]], "positions": [[4.541962, 0.874101, 7.0], [6.812942, 1.311151, 8.26209], [6.812942, 1.311151, 10.687373], [4.541962, 0.874101, 11.949462], [3.784968, 4.807555, 7.0], [6.055948, 5.244606, 8.26209], [6.055948, 5.244606, 10.687373], [3.784968, 4.807555, 11.949462], [0.756994, 2.185252, 7.0], [3.027974, 2.622303, 8.26209], [3.027974, 2.622303, 10.687373], [0.756994, 2.185252, 11.949462], [3.027974, 8.741009, 7.0], [0.0, 0.0, 8.26209], [0.0, 0.0, 10.687373], [3.027974, 8.741009, 11.949462], [-0.0, 6.118707, 7.0], [2.27098, 6.555757, 8.26209], [2.27098, 6.555757, 10.687373], [-0.0, 6.118707, 11.949462], [7.569936, 3.496404, 7.0], [-0.756994, 3.933454, 8.26209], [-0.756994, 3.933454, 10.687373], [7.569936, 3.496404, 11.949462], [-3.784968, 7.429858, 7.0], [-1.513988, 7.866908, 8.26209], [-1.513988, 7.866908, 10.687373], [-3.784968, 7.429858, 11.949462], [7.239402, 2.758683, 22.203686], [7.647015, 1.11134, 21.710764], [7.647015, 1.11134, 19.975769], [8.86985, 2.288014, 18.719074], [7.647015, 1.11134, 17.462379], [7.647015, 1.11134, 15.727384], [7.239402, 2.758683, 15.234462], [5.201343, 4.876697, 22.203686], [5.608955, 3.229353, 21.710764], [5.608955, 3.229353, 19.975769], [6.831791, 4.406028, 18.719074], [5.608955, 3.229353, 17.462379], [5.608955, 3.229353, 15.727384], [5.201343, 4.876697, 15.234462], [4.386119, 2.052679, 22.203686], [4.793731, 0.405335, 21.710764], [4.793731, 0.405335, 19.975769], [6.016567, 1.582009, 18.719074], [4.793731, 0.405335, 17.462379], [4.793731, 0.405335, 15.727384], [4.386119, 2.052679, 15.234462], [3.163283, 6.994711, 22.203686], [3.570895, 5.347367, 21.710764], [3.570895, 5.347367, 19.975769], [4.793731, 6.524041, 18.719074], [3.570895, 5.347367, 17.462379], [3.570895, 5.347367, 15.727384], [3.163283, 6.994711, 15.234462], [2.348059, 4.170692, 22.203686], [2.755672, 2.523349, 21.710764], [2.755672, 2.523349, 19.975769], [3.978507, 3.700023, 18.719074], [2.755672, 2.523349, 17.462379], [2.755672, 2.523349, 15.727384], [2.348059, 4.170692, 15.234462], [1.532835, 1.346674, 22.203686], [-3.358508, 8.87739, 21.710764], [-3.358508, 8.87739, 19.975769], [3.163283, 0.876005, 18.719074], [-3.358508, 8.87739, 17.462379], [-3.358508, 8.87739, 15.727384], [1.532835, 1.346674, 15.234462], [1.125223, 9.112725, 22.203686], [1.532835, 7.465381, 21.710764], [1.532835, 7.465381, 19.975769], [2.755671, 8.642055, 18.719074], [1.532835, 7.465381, 17.462379], [1.532835, 7.465381, 15.727384], [1.125223, 9.112725, 15.234462], [0.309999, 6.288706, 22.203686], [0.717612, 4.641363, 21.710764], [0.717612, 4.641363, 19.975769], [1.940447, 5.818037, 18.719074], [0.717612, 4.641363, 17.462379], [0.717612, 4.641363, 15.727384], [0.309999, 6.288706, 15.234462], [-0.505224, 3.464688, 22.203686], [-0.097612, 1.817344, 21.710764], [-0.097612, 1.817344, 19.975769], [1.125224, 2.994018, 18.719074], [-0.097612, 1.817344, 17.462379], [-0.097612, 1.817344, 15.727384], [-0.505224, 3.464688, 15.234462], [9.277462, 0.640669, 22.203686], [4.386119, 8.171386, 21.710764], [4.386119, 8.171386, 19.975769], [0.31, 0.17, 18.719074], [4.386119, 8.171386, 17.462379], [4.386119, 8.171386, 15.727384], [9.277462, 0.640669, 15.234462], [-1.728061, 8.40672, 22.203686], [-1.320448, 6.759376, 21.710764], [-1.320448, 6.759376, 19.975769], [-0.097613, 7.936051, 18.719074], [-1.320448, 6.759376, 17.462379], [-1.320448, 6.759376, 15.727384], [-1.728061, 8.40672, 15.234462], [-2.543284, 5.582702, 22.203686], [8.462238, 3.935358, 21.710764], [8.462238, 3.935358, 19.975769], [-0.912836, 5.112032, 18.719074], [8.462238, 3.935358, 17.462379], [8.462238, 3.935358, 15.727384], [-2.543284, 5.582702, 15.234462], [6.016566, 7.700715, 22.203686], [6.424179, 6.053372, 21.710764], [6.424179, 6.053372, 19.975769], [-2.950896, 7.230046, 18.719074], [6.424179, 6.053372, 17.462379], [6.424179, 6.053372, 15.727384], [6.016566, 7.700715, 15.234462]]}, "relaxed": {"symbols": ["Te", "Ga", "Ga", "Te", "Te", "Ga", "Ga", "Te", "Te", "Ga", "Ga", "Te", "Te", "Ga", "Ga", "Te", "Te", "Ga", "Ga", "Te", "Te", "Ga", "Ga", "Te", "Te", "Ga", "Ga", "Te", "N", "Si", "N", "W", "N", "Si", "N", "N", "Si", "N", "W", "N", "Si", "N", "N", "Si", "N", "W", "N", "Si", "N", "N", "Si", "N", "W", "N", "Si", "N", "N", "Si", "N", "W", "N", "Si", "N", "N", "Si", "N", "W", "N", "Si", "N", "N", "Si", "N", "W", "N", "Si", "N", "N", "Si", "N", "W", "N", "Si", "N", "N", "Si", "N", "W", "N", "Si", "N", "N", "Si", "N", "W", "N", "Si", "N", "N", "Si", "N", "W", "N", "Si", "N", "N", "Si", "N", "W", "N", "Si", "N", "N", "Si", "N", "W", "N", "Si", "N"], "cell": [[10.59791, 0.0, 0.0], [-5.298956, 9.17806, 0.0], [0.0, 0.0, 29.548234]], "positions": [[4.542128, 0.874424, 7.000882], [6.812869, 1.311543, 8.293028], [6.813272, 1.311159, 10.714186], [4.542282, 0.869405, 12.001097], [3.784604, 4.807289, 7.001057], [6.055556, 5.24466, 8.29217], [6.05543, 5.244983, 10.711121], [3.785012, 4.809227, 12.001836], [0.75724, 2.184886, 7.001033], [3.027938, 2.622014, 8.293128], [3.027728, 2.621957, 10.715284], [0.752829, 2.188415, 12.000634], [3.027927, 8.741158, 7.001412], [8.1e-05, -0.000208, 8.293187], [-0.000302, -0.000303, 10.714365], [3.026924, 8.73916, 12.002722], [9.1e-05, 6.118663, 7.0], [2.270494, 6.555489, 8.292356], [2.270788, 6.555839, 10.71165], [-0.003094, 6.116663, 11.993418], [7.56956, 3.496485, 7.000623], [-0.757182, 3.933439, 8.291034], [-0.757272, 3.933015, 10.706817], [7.572171, 3.500578, 11.997595], [-3.785188, 7.429836, 7.000772], [-1.513763, 7.866746, 8.291123], [-1.513895, 7.866824, 10.70731], [-3.779837, 7.429264, 11.998046], [7.238628, 2.758252, 22.547997], [7.646979, 1.11101, 22.0722], [7.647341, 1.111532, 20.334894], [8.870264, 2.287968, 19.089892], [7.646802, 1.10867, 17.848276], [7.6468, 1.109639, 16.111378], [7.237459, 2.755724, 15.643417], [5.201235, 4.87685, 22.548033], [5.608172, 3.229232, 22.072635], [5.608798, 3.229649, 20.33511], [6.832145, 4.405641, 19.091413], [5.608053, 3.2295, 17.849996], [5.608561, 3.229181, 16.11394], [5.204151, 4.876146, 15.635924], [4.385785, 2.052421, 22.547961], [4.794016, 0.405279, 22.072264], [4.794158, 0.40508, 20.334516], [6.016464, 1.581689, 19.091234], [4.793629, 0.405067, 17.845961], [4.793374, 0.405451, 16.107407], [4.385433, 2.055638, 15.638611], [3.163802, 6.995133, 22.547997], [3.571379, 5.348052, 22.072329], [3.570732, 5.347998, 20.334731], [4.793743, 6.523906, 19.090486], [3.571003, 5.346747, 17.845801], [3.571531, 5.346408, 16.107458], [3.163626, 6.993673, 15.633395], [2.348247, 4.171547, 22.547903], [2.755682, 2.524096, 22.072869], [2.755392, 2.523477, 20.335261], [3.978016, 3.700567, 19.091589], [2.755481, 2.524713, 17.848847], [2.755209, 2.524047, 16.112163], [2.345697, 4.17042, 15.634877], [1.532554, 1.347681, 22.548234], [-3.358117, 8.878398, 22.073072], [-3.358172, 8.878003, 20.335058], [3.163842, 0.876121, 19.091525], [-3.357, 8.877152, 17.848924], [-3.35772, 8.87697, 16.112262], [1.535501, 1.345391, 15.638618], [1.125586, 9.112436, 22.548047], [1.533039, 7.465153, 22.072515], [1.53264, 7.465145, 20.334973], [2.755993, 8.641831, 19.092565], [1.53499, 7.466201, 17.849149], [1.533915, 7.465018, 16.112589], [1.125215, 9.111215, 15.633055], [0.310189, 6.288966, 22.548044], [0.71738, 4.641833, 22.07241], [0.717389, 4.641551, 20.334918], [1.940557, 5.817877, 19.090556], [0.717134, 4.640076, 17.849044], [0.716589, 4.641446, 16.112678], [0.310809, 6.289295, 15.647738], [-0.505963, 3.465374, 22.547908], [-0.097843, 1.818465, 22.072291], [-0.097801, 1.816953, 20.334407], [1.124983, 2.993708, 19.091807], [-0.096841, 1.817809, 17.845991], [-0.096643, 1.817548, 16.107936], [-0.506277, 3.465839, 15.632466], [9.277622, 0.641176, 22.547795], [4.387099, 8.171593, 22.072757], [4.387159, 8.171247, 20.334923], [0.310176, 0.170009, 19.090791], [4.384833, 8.171557, 17.848134], [4.385521, 8.17183, 16.110698], [9.278133, 0.64189, 15.63514], [-1.727806, 8.406827, 22.548021], [-1.320396, 6.759696, 22.072421], [-1.320091, 6.759508, 20.3348], [-0.097471, 7.936122, 19.0904], [-1.322202, 6.759856, 17.84816], [-1.320628, 6.759359, 16.111089], [-1.72843, 8.405979, 15.632338], [-2.543232, 5.582693, 22.547616], [-2.136742, 3.935236, 22.072122], [-2.135648, 3.934977, 20.334542], [-0.913061, 5.112109, 19.091104], [-2.135772, 3.936032, 17.84637], [-2.136632, 3.93476, 16.108887], [-2.543334, 5.58308, 15.631781], [6.017427, 7.700819, 22.5482], [6.424259, 6.053504, 22.07225], [6.423965, 6.052991, 20.334642], [-2.950838, 7.230169, 19.092006], [6.425763, 6.052672, 17.848127], [6.424867, 6.053674, 16.111064], [6.015069, 7.70164, 15.642848]]}}, "notes_on_the_results": {"warnings": ["One barrier is too near zero for this method to settle the type of alignment."]}, "run_times": ["r²SCAN+rVV10 relaxation of a free sheet in VASP, on 8×8 k-points (4 atoms): 214 s on 16 vCPUs (AMD EPYC).", "r²SCAN and HSE06 bands of a free sheet in VASP, on 12×12 k-points (4 atoms): 243 s on 16 vCPUs (AMD EPYC).", "r²SCAN bands of a free sheet with spin–orbit coupling in VASP, on 24×24 k-points (4 atoms): 736 s on 16 vCPUs (AMD EPYC).", "r²SCAN+rVV10 relaxation of a free sheet in VASP, on 11×11 k-points (7 atoms): 219 s on 16 vCPUs (AMD EPYC).", "r²SCAN and HSE06 bands of a free sheet in VASP, on 18×18 k-points (7 atoms): 476 s on 16 vCPUs (Intel Xeon).", "r²SCAN bands of a free sheet with spin–orbit coupling in VASP, on 36×36 k-points (7 atoms): 925 s on 16 vCPUs (AMD EPYC).", "r²SCAN+rVV10 search for the stack's spacing in VASP, on 2×2 k-points (119 atoms): 3,521 s on 60 vCPUs (Intel Xeon).", "r²SCAN+rVV10 relaxation of the stack in VASP, on 2×2 k-points (119 atoms): 4,397 s on 60 vCPUs (Intel Xeon).", "r²SCAN+rVV10 energy and dipole of the stack in VASP, on 2×2 k-points (119 atoms): 1,392 s on 60 vCPUs (Intel Xeon).", "r²SCAN+rVV10 energy and dipole of the stack's lower sheet in VASP, on 2×2 k-points (28 atoms): 204 s on 60 vCPUs (Intel Xeon).", "r²SCAN+rVV10 energy and dipole of the stack's upper sheet in VASP, on 2×2 k-points (91 atoms): 6,233 s on 60 vCPUs (AMD EPYC)."]}